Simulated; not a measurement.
{"formula": "BiGaCr2S6", "space_group": "P2_1/m", "property": "orbital make-up of the electronic states", "method": {"name": "r²SCAN, with Löwdin's projections of the states", "program": "our DFT code", "known_error": "In our tests on 61 crystals, our DFT code and VASP agreed within 0.05 eV on a centre and 1 point on a share nine times in ten, but another choice of orbitals often changes a share by 10 to 60% of itself, and typically moves a centre by 0.1 eV, or by 0.3 for an early metal's d and 0.7 for a metal's p."}, "notes": ["Our DFT code projects the states on free atoms' orbitals, made orthogonal by Löwdin's method, and our own script averages over energy, so counts and shares are approximate.", "A shell's centre is the mean energy of the middle 80% of its filled states, over all its element's atoms, and its marks are the means around their 10% and 90% points. Its count includes its share of the bonds, so a formally empty shell has one too.", "Energies are from the valence-band top, and states are counted down to −17 eV. A shell may have gaps between its marks, so its centre is a mean and needn't be a level. Weight in a distant band can pull a mark far out, and the centre too.", "The shares of the highest filled and the lowest empty state are means over any states that are degenerate with them. Those within 0.3 eV can differ, since a flatter band nearby can outweigh that state.", "The rest of the states lies in shells that aren't named, such as most elements' outer s, or in no orbital, as between the atoms. Most metals' empty p shells aren't projected on, so their neighbours' counts and shares take in part of that weight.", "These states are calculated without spin–orbit coupling, which would split Bi 6p.", "The remaining notes are on the crystal's structure and ground state.", "With spin–orbit coupling a gap in r²SCAN is usually too narrow, so it needn't be nearer the real one than the gap without.", "r²SCAN can choose the wrong magnetic order, or give one to a crystal that really has none."], "caution": "The crystal's structure or ground state is in some doubt; see the notes after the results.", "structure": {"cell": {"a": 10.769, "b": 3.654, "c": 11.616, "beta": 115.67}, "sites": [["Bi", "2e", 0.0894, 0.25, 0.3681], ["Ga", "2e", 0.6587, 0.25, 0.9042], ["Cr", "2e", 0.244, 0.25, 0.764], ["Cr", "2e", 0.4569, 0.25, 0.3583], ["S", "2e", 0.0412, 0.25, 0.8035], ["S", "2e", 0.249, 0.25, 0.1498], ["S", "2e", 0.4499, 0.25, 0.7216], ["S", "2e", 0.6396, 0.25, 0.5684], ["S", "2e", 0.649, 0.25, 0.0928], ["S", "2e", 0.8549, 0.25, 0.3911]], "relaxed_in": "r²SCAN", "starting_structure": "a calculated one from the Open Quantum Materials Database"}, "values": {"filled_shells": {"Bi 6s": {"electrons_per_atom": 1.9, "centre_eV": -10.36, "lower_mark_eV": -14.3, "upper_mark_eV": -4.0}, "Bi 6p": {"electrons_per_atom": 2.2, "centre_eV": null, "lower_mark_eV": null, "upper_mark_eV": -1.6}, "Ga 4s": {"electrons_per_atom": 1.0, "centre_eV": -7.8, "lower_mark_eV": -13.8, "upper_mark_eV": -3.8}, "Ga 4p": {"electrons_per_atom": 1.7, "centre_eV": null, "lower_mark_eV": null, "upper_mark_eV": -2.1}, "Cr 3d": {"electrons_per_atom": 4.7, "centre_eV": -2.14, "lower_mark_eV": -5.1, "upper_mark_eV": -0.8}, "S 3p": {"electrons_per_atom": 4.6, "centre_eV": -2.84, "lower_mark_eV": -5.2, "upper_mark_eV": -1.0}}, "shares_within_0.3_eV_of_the_valence_band_top_percent": {"S 3p": 71, "Cr 3d": 22, "Bi 6s": 2, "Bi 6p": 1, "the rest": 3}, "shares_within_0.3_eV_of_the_conduction_band_bottom_percent": {"Cr 3d": 52, "S 3p": 25, "Bi 6p": 9, "Ga 4p": 1, "Ga 4s": 1, "the rest": 12}, "shares_of_the_highest_filled_state_percent": {"S 3p": 87, "Bi 6s": 5, "Cr 3d": 4, "Bi 6p": 1, "the rest": 3}, "shares_of_the_lowest_empty_state_percent": {"Cr 3d": 52, "S 3p": 20, "Bi 6p": 12, "Ga 4p": 2, "Bi 6s": 1, "Ga 4s": 1, "the rest": 13}}, "ground_state": {"method": "r²SCAN", "program": "our DFT code", "energy_above_hull_meV_per_atom": 4, "magnetic_order": "antiferromagnetic"}, "notes_on_the_results": {"notes": ["Part of Bi 6p lies far down, among the s bands, which pull its lower mark down to −12.7 eV, and can pull its centre too, which comes out at −4.62 eV, so neither is given as a value.", "Part of Ga 4p lies far down, among the s bands, which pull its lower mark down to −13.2 eV, and can pull its centre too, which comes out at −6.76 eV, so neither is given as a value.", "The remaining notes are on the crystal's structure and ground state.", "The ground state's band edges weren't searched for again with spin–orbit coupling, so its gap with that may be too wide.", "Without a U, the gap in r²SCAN of a compound with moments on an open d shell can be several times too narrow."]}, "run_times": {"this_property": ["Our DFT code, r²SCAN single point with density of states (40 atoms, 63 k-points, 270-point k-mesh for the density of states, spin-polarised): 8.6 min on 16 vCPUs (AMD EPYC)."]}}